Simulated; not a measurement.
{"formula": "Zn2MoO4(SeO3)", "space_group": "P2_1", "property": "an insulator's quasiparticle gap, as photoemission measures it", "method": {"name": "G₀W₀, starting from the crystal as relaxed in r²SCAN", "program": "dft", "settings": {"start": "r²SCAN"}, "as_run": ["G₀W₀ from r²SCAN, by the DFT code, on the structure that r²SCAN relaxed in the DFT code, with the screening's full dependence on frequency and without spin–orbit coupling or phonons."], "by_quantity": ["band gap, least direct gap: G₀W₀ from r²SCAN"], "in_general": "One step of many-body perturbation theory corrects a starting functional's band edges for screened exchange and correlation. Excitons, phonons and spin–orbit coupling, which usually lower absorption edges, are left out. Started from r²SCAN it averaged 0.1 eV above 24 simple solids' measured gaps, and started from HSE06 0.3, scattering by 0.2. From r²SCAN, shallow filled d levels left gaps too narrow, by 1.4 eV in CuCl and 0.5 in ZnO, probably partly because our basis is incomplete. The DFT code calculates the quasiparticle levels. Our own scripts extrapolate them in plane waves and k-points, interpolate the corrections onto the crystal's denser bands, and for heavy atoms may estimate spin–orbit coupling from its effect in r²SCAN."}, "notes": ["G₀W₀ from r²SCAN, by the DFT code, on the structure that r²SCAN relaxed in the DFT code, with the screening's full dependence on frequency and without spin–orbit coupling or phonons."], "caution": "Some of these results are doubtful; see the notes after them.", "structure": {"cell": {"a": 5.146, "b": 8.321, "c": 7.228, "beta": 98.66}, "sites": [["Zn", "2a", 0.0345, 0, 0.2726], ["Zn", "2a", 0.4394, 0.1767, 0.9853], ["Mo", "2a", 0.4272, 0.665, 0.4836], ["Se", "2a", 0.0391, 0.8783, 0.8854], ["O", "2a", 0.1664, 0.3426, 0.9512], ["O", "2a", 0.2043, 0.6993, 0.8799], ["O", "2a", 0.2206, 0.514, 0.5517], ["O", "2a", 0.2522, 0.846, 0.4498], ["O", "2a", 0.2594, 0.9773, 0.0489], ["O", "2a", 0.2946, 0.1869, 0.338], ["O", "2a", 0.478, 0.109, 0.7327]], "relaxed_in": "r²SCAN", "starting_structure": "a measured one from the Crystallography Open Database"}, "values": {"band_gap_by_G₀W₀_from_r²SCAN_in_eV": 6.25, "least_direct_gap_by_G₀W₀_from_r²SCAN_in_eV": 6.25, "excess_of_the_least_direct_gap_over_the_band_gap_by_G₀W₀_from_r²SCAN_in_eV": 0}, "notes_on_the_results": {"notes": ["Band gap by G₀W₀: 6.25 eV, direct, at Γ. Other k-points, in another valley or along a flat band, lie so near an edge in energy that whether the gap is direct is too close to tell. Taken at face value, the valence band is 0.02 eV lower at the zone-boundary point k = (0, 0, 0.5) than at Γ. Here k is in the reciprocal axes of the conventional cell.", "In r²SCAN, G₀W₀'s two edge states lie 4.16 eV apart. With bare exact exchange in place of r²SCAN's exchange and correlation they would lie 15.0 eV apart, so screening takes back 8.7 eV. The quasiparticles' weights Z are 0.76 at the top and 0.79 at the bottom.", "Convergence: 20 k-points, with the screening and the empty bands cut off at 100 eV, give an unconverged 6.25 eV. Extrapolating the mesh, from 12 and 20 points, changes that by 0.00 eV. Extrapolating the basis, by runs with harder PAW files and cutoffs of up to 260 eV on a coarser mesh, and by a remainder that is fitted to higher cutoffs in small cells, changes it by 0.00 eV. The numerical error is about ±0.07 eV, mostly from the basis."], "on_the_method": {"caveats": ["The numerical error is about ±0.07 eV, mostly from the basis."], "uncertainty_of_the_calculation": {"band gap": "0.07 eV"}}}, "run_times": {"this_calculation": ["G₀W₀@r²SCAN quasiparticle energies with their ground state, 3 runs (22 atoms): from 35 s (12 k-points, 791 bands, 100 eV screening cutoff) to 1.9 min (20 k-points, 791 bands, 100 eV screening cutoff) on 16 vCPUs, summing to 3.2 min.", "G₀W₀@r²SCAN quasiparticle energies with their ground state, 3 runs (22 atoms, 2 k-points): from 15 s (791 bands, 100 eV screening cutoff) to 62 s (1,585 bands, 165 eV screening cutoff) on 4 vCPUs (AMD EPYC), summing to 1.8 min.", "r²SCAN single point with band energies, 2 runs (22 atoms, 36 k-points): 21 s (bands at 2 k-points) and 24 s (bands at 11 k-points) on 4 vCPUs (AMD EPYC).", "r²SCAN+SOC single point with band energies (22 atoms, 36 k-points, with a search for the band edges over many further k-points): 64 s on 16 vCPUs (Intel Xeon).", "Together these used 79 vCPU-minutes."]}}